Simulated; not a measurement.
{"formula": "Ta7Nb5", "space_group": "Cmmm", "property": "optical response and colour of a metal", "method": {"name": "r²SCAN", "program": "dft", "known_error": "In our tests on 21 metals, its reflectance near 633 nm missed the measured one by 4 percentage points in the median, but by 19 to 28 in copper, TiN and AuAl₂, and in an earlier test by 38 in VN."}, "notes": ["The spectrum is that of independent particles, without local fields or spin–orbit coupling. The free electrons' damping isn't calculated, but taken as 0.1 eV. The transitions between bands are smeared by 0.1 eV, and their lifetimes, which would smooth peaks and dips, are left out.", "A reflectance is a flat surface's at normal incidence, and the colour is that of its mirror reflection in daylight. They and ε are means over polarisations. The film is free-standing and has that mean ε, and the sunlight is AM1.5G. The sphere is far smaller than the wavelength, and a value for a range is a mean over photon energy. The dip is the lowest clear local minimum from 390 to 750 nm, and its place is only rough.", "The lowest plasmon is taken as the first energy at which ε₁ rises through zero with an ε₂ under 2, or under 5 if that zero is sharp. The strongest peak of energy loss can lie far higher. Over 8 eV ε₁ often grazes zero, so the plasmon can be many eV wide, and another zero could have counted. Its energy hasn't been tested against measurement."], "values": {"unscreened_plasma_energy_of_free_electrons_eV": 7.57, "least_unscreened_plasma_energy_over_polarisations_eV": 6.74, "polarisation_of_plasmon_and_onset": "along c", "lowest_plasmon_eV": 13.76, "interband_onset_eV": null, "reflectance_percent": {"450 nm": 48, "550 nm": 43, "633 nm": 49, "650 nm": 54}, "permittivity_at_633_nm": {"ε1": -3.0, "ε2": 9.7}, "dip_in_reflectance": {"wavelength_nm": 570, "reflectance_percent": 43}, "interband_ε2": {"0.5 eV": 37, "0.75 eV": 12, "1 eV": 8.7, "1.25 eV": 9.5, "1.5 eV": 9.4, "2 eV": 9.3, "3 eV": 18, "5 eV": 19}, "plasmonic_quality_−ε1/ε2_at_633_nm": 0.31, "colour_CIELAB": {"L*": 72, "a*": 5, "b*": -4, "C*": 6}, "sunlight_absorbed_by_an_opaque_piece_percent": 31, "daylight_through_a_10_nm_film_percent": 35, "width_of_hyperbolic_range_eV": 0.0, "absorption_of_a_small_sphere_in_water_um2_per_um3": {"400 to 700 nm": 16, "700 to 1350 nm": 4.1}, "mean_interband_ε2_from_800_to_2500_nm": 12}, "structure": {"cell": {"a": 6.608, "b": 19.836, "c": 3.302}, "sites": [["Ta", "2a", 0, 0, 0], ["Ta", "4i", 0, 0.1658, 0], ["Ta", "8q", 0.2476, 0.4169, 0.5], ["Nb", "2b", 0.5, 0, 0], ["Nb", "4f", 0.25, 0.25, 0.5], ["Nb", "4i", 0, 0.3314, 0]], "relaxed_in": "r²SCAN", "starting_structure": "a calculated one from the Alexandria database"}, "ground_state": {"method": "r²SCAN", "program": "dft", "energy_above_hull_meV_per_atom": 5, "magnetic_order": "none"}, "notes_on_the_results": {"notes": ["The free electrons' plasma energy is 7.57 eV (7.8 along a, 6.7 along b and 8.1 along c). The plasmon is given for light polarised along c, where the crystal conducts best. That polarisation's ε₁ first rises through zero at 2.08 eV, but with an ε₂ of 11 that is too damped to count as a plasmon. The lowest zero that is sharp, or has little loss, is the plasmon at 13.76 eV.", "Up to 8 eV, the mean ε₂ of the transitions between bands has local peaks of 18 at 3.0 eV and 21 at 5.3 eV. For light polarised along c, the ε₂ of the transitions between bands is already over 1 at 0.3 eV, the lowest energy that is looked at, so no onset is given. A clear window, in which it stays under 1 just above the plasmon, is looked for only where the plasmon lies under 5 eV.", "Between 0.5 and 5 eV, a small sphere of it in water absorbs with its most prominent peak at 1.94 eV, where its cross-section for each volume is 22 μm² per μm³ and ε is −3.9 + 9.5i for the polarisation that absorbs most. By 5 eV that cross-section has risen further, to 26. The sphere's plasmon needs ε₁ near −3.5 and a small ε₂.", "From 3.35 eV to 3.43 eV, ε₁ is negative for one polarisation and positive for another, and that is the widest of several such stretches. But to count as hyperbolic it has to be larger in size than ε₂ in both, and no such range is 0.05 eV wide. Within that stretch it comes nearest at 3.38 eV, where ε is −0.12 + 17i along a, 0.13 + 17i along b and −0.03 + 17i along c."]}, "run_times": {"this_property": ["r²SCAN single point with independent-particle optics (12 atoms, 320 k-points, 160-point k-mesh for the optics, 207 bands, k·p interpolation between the k-points): 3.5 min on 4 vCPUs (AMD EPYC)."]}}